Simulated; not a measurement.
{"formula": "BaAu4Ge12", "space_group": "Im-3", "property": "electric field gradients and quadrupole couplings", "method": {"name": "r²SCAN", "program": "dft", "known_error": "These runs use's own PAW data, which differ from the ground state's."}, "notes": ["The gradients are for atoms at rest. Vzz is the tensor's principal value of largest size. A coupling is the size of eQVzz/h, for the isotope's tabulated quadrupole moment Q (Stone, IAEA, INDC(NDS)-0833, 2021).", "Spin–orbit coupling is left out, which can move the gradients at and beside Au. In our tests it moved some heavy elements' by next to nothing, and Bi's in Bi₂Se₃ by over half."], "caution": "Some of these results are doubtful; see the notes after them.", "structure": {"cell": {"a": 8.849}, "sites": [["Ba", "2a", 0, 0, 0], ["Au", "8c", 0.25, 0.25, 0.25], ["Ge", "24g", 0, 0.1469, 0.3608]], "relaxed_in": "r²SCAN", "starting_structure": "a calculated one from the Alexandria database"}, "values": {"sites": {"Ba": {"Vzz_1e21_V_per_m2": 0.0}, "Au": {"Vzz_1e21_V_per_m2": 10.5, "asymmetry": 0.0, "Vzz_axis": "along ⟨111⟩", "isotope": "197Au", "quadrupole_coupling_size_MHz": 139, "highest_NQR_line_MHz": 69.5}, "Ge": {"Vzz_1e21_V_per_m2": -7.57, "asymmetry": 0.19, "isotope": "73Ge", "quadrupole_coupling_size_MHz": 35.9, "highest_NQR_line_MHz": 5.96}}}, "ground_state": {"method": "r²SCAN", "program": "dft", "energy_above_hull_meV_per_atom": 58, "magnetic_order": "none"}, "notes_on_the_results": {"notes": ["At Au, a coarser mesh of k-points changes the gradient by 9%.", "Among the atoms of Au, Vzz lies along 4 different directions.", "By Löwdin's projections in the DFT code, Au's d orbitals hold 9.43 electrons, and dxy + dx²−y² − (dxz + dyz)/2 − dz² is −0.06, with z along the axis of Vzz. These counts move charge from anions to cations, so they compare only between sites with like neighbours, and to about 0.03 electron. A positive imbalance makes Vzz more positive, but uneven p orbitals, which aren't counted, often outweigh it.", "The gradient at Au is less sure than the known error says. Those of linear gold(I) were 11 to 38% too small, and those of square-planar gold(III) up to 1.9 mm/s off, most of all where the measured one is near zero.", "At Ge, a coarser mesh of k-points may change the gradient by up to a quarter, or by 0.04 × 10²¹ V/m² where it is small."]}, "run_times": {"this_property": ["r²SCAN single point with electric field gradients (17 atoms, 500 k-points): 66 s on 4 vCPUs (Intel Xeon).", "r²SCAN single point with electric field gradients on a coarser k-mesh as a check (17 atoms, 256 k-points): 23 s on 4 vCPUs (Intel Xeon).", "r²SCAN single point (17 atoms, 256 k-points): 40 s on 4 vCPUs (Intel Xeon).", "Together these used 8.6 vCPU-minutes."]}}